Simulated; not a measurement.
{"formula": "Ca2ZnN2", "space_group": "I4/mmm", "property": "point defect", "of": {"defect": "Tm on Ca's site"}, "method": {"name": "HSE06 supercell at one k-point, with the atoms held where r²SCAN left them after a search in PBEsol, and corrected for its size, with the 4f electrons of Tm held in the core, as many as Tm³⁺ has", "program": "VASP 6.6.1, with our DFT code for the band gap and the permittivities, and pydefect 0.10.1 for the correction", "known_error": "This sort of defect wasn't checked systematically, but donors' levels deeper than 0.1 eV were 0.3 eV from measured ones on average, and anion vacancies' 0.5 eV; any level at which the 4f shell of Tm gains or loses an electron is missing, and so is any charge that needs one."}, "notes": ["Charges from +1 to −1 were calculated, in a supercell of 60 atoms whose images lie 10.1 Å apart. There, at one mean-value k-point, away from Γ, VASP relaxed ten defect structures with PBEsol, and then, with r²SCAN, the best at each charge that the defect held. A relaxation stops, often at its first step in the second functional, once it is predicted to gain under 4 meV more in the first or 8 meV in the second, and that gain is counted. One that runs out of steps may have up to 50 meV left. The size correction (after Kumagai and Oba) uses a static permittivity of 14.0 to 14.1 by axis.", "Only the nearest neighbours are listed, so longer bonds may be left out."], "caution": "Some of these results are doubtful; see the notes after them.", "structure": {"cell": {"a": 3.571, "c": 12.503}, "sites": [["Ca", "4e", 0, 0, 0.3369], ["Zn", "2a", 0, 0, 0], ["N", "4e", 0, 0, 0.1456]], "relaxed_in": "r²SCAN", "starting_structure": "a measured one from the Crystallography Open Database"}, "values": {"host_band_gap_eV": 1.65, "stable_charges": [1, 0], "further_charges_may_be_stable": true, "transition_levels": [{"charges": "+1/0", "above_valence_band_eV": null, "below_conduction_band_eV": null}]}, "ground_state": {"method": "r²SCAN", "program": "our DFT code", "energy_above_hull_meV_per_atom": 0, "magnetic_order": "none"}, "notes_on_the_results": {"notes": ["VASP then ran HSE06 on two of the defect's structures and on the perfect cell, with the atoms held. Those are the states that were stable in r²SCAN or might become so, and the hybrid hasn't tested any other charge. The valence-band top is the perfect cell's highest level, moved by r²SCAN's step from its k-point to the true top, and the gap of 1.6 eV is HSE06's by our DFT code.", "A carrier is widely spread in the hybrid. In so small a cell its exchange with itself and the size correction then make its level too deep, so that isn't settled.", "As the Fermi level rises through the gap, the defect's charge goes from +1 to 0. (+1/0) isn't settled, and came out 1.37 eV above the valence-band top and 0.27 eV below the conduction-band bottom. No negative state was found to be stable in the gap.", "Counting from the valence-band top, the study from r²SCAN's energies, in the same gap, has (+1/0) at 1.47 eV.", "At a charge of +1, it has 5 N at 2.17 to 2.42 Å, where Ca had 5 N at 2.39 to 2.53 Å. At a charge of 0, with one unpaired electron and 32% of the atoms' spin on one Tm, it has 5 N at 2.24 to 2.43 Å, where Ca had 5 N at 2.39 to 2.53 Å.", "At a charge of 0 a carrier has a wide orbital, which in so small a cell gains up to 0.14 eV too much by exchange with itself, so it may be bound that much less.", "The 4f electrons of Tm are held in the core, so any band edge, level or trapping that they would bring is left out. At a charge of −1 the extra electrons spread widely from each of the search's usual starting structures that settled in PBEsol, whose conduction band lies too low. So four distorted starting structures were relaxed again at a k-point where that band lies 0.18 eV higher. None gave a settled structure with those electrons localised in the gap. A DX centre isn't ruled out.", "The remaining notes are on the crystal's structure and ground state.", "At its size, the gap in r²SCAN is typically 20 to 40% too narrow, by our tests, and can be under half the real one."]}, "run_times": {"this_property": ["Our DFT code, r²SCAN single point (5 atoms, 147 k-points): 5 s on 4 vCPUs (AMD EPYC).", "Our DFT code, HSE06 single point with band energies (5 atoms, 243 k-points, bands at 4 k-points): 34 s on 16 vCPUs (AMD EPYC).", "Our DFT code, r²SCAN single point with band energies (5 atoms, 243 k-points, bands at 4 k-points): 5 s on 4 vCPUs (AMD EPYC).", "Our DFT code, r²SCAN DFPT Γ-point phonons, permittivity and Born charges with their ground state (5 atoms, 288 k-points, further k-points of its own for the field's response): 30 s on 4 vCPUs (Intel Xeon 6975P-C).", "pydefect, finite-size charge corrections, 10 runs: 2 to 3 s each on 4 vCPUs, summing to 22 s.", "Its runs, timed or not, include those on the perfect crystal, and the semilocal search for the defect's structures."]}}